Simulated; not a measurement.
{"formula": "Fr2PuCl6", "space_group": "P-3m1", "property": "band gap", "method": {"name": "HSE06, without phonons or spin–orbit coupling", "program": "dft", "known_error": "We have no test on such magnets, and in our tests on four magnetic dioxides of actinides HSE06 missed the measured gap by 0.3 eV on average."}, "notes": ["The least direct gap is taken within one spin.", "Spin–orbit coupling, which is left out, splits a partly filled f shell, and may change this gap markedly.", "The remaining notes are on the crystal's structure and ground state.", "Nearly all the compounds of Fr from which the hull is built are copies of like elements' compounds, so a missing competing phase is likelier than usual.", "A partly filled 5f shell has several states in r²SCAN, and a calculation can end in one that is up to 0.1 eV per atom above the lowest, with another gap and another ranking of the magnetic orders.", "r²SCAN puts the filled 5f levels of plutonium too high and the empty ones too low, so the real gap may be much wider than r²SCAN's, as it was by 1.5 to 2 eV in our tests of three dioxides.", "r²SCAN+rVV10 can choose the wrong magnetic order, or give one to a crystal that really has none."], "caution": "The crystal's structure or ground state is in some doubt; see the notes after the results.", "structure": {"cell": {"a": 7.441, "c": 6.093}, "sites": [["Fr", "2d", "1/3", "2/3", 0.266], ["Pu", "1a", 0, 0, 0], ["Cl", "6i", 0.1658, 0.8342, 0.7573]], "relaxed_in": "r²SCAN+rVV10", "starting_structure": "a guess, made by putting other elements into another crystal's structure, with its cell estimated from like compounds, by learned potentials and a fit to DFT's volumes"}, "values": {"band_gap_eV": 2.86, "gap_type": "indirect", "valence_top_at": "L", "conduction_bottom_at": "M", "least_direct_gap_eV": 2.89, "least_direct_gap_at": "L", "band_gap_with_spin_orbit_eV": null}, "ground_state": {"method": "r²SCAN+rVV10", "program": "dft", "energy_above_hull_meV_per_atom": 0, "band_gap_eV": 1.24, "band_gap_with_spin_orbit_eV": 1.32, "magnetic_order": "ferromagnetic", "kind_of_order_is_decided_in_this_method": false}, "notes_on_the_results": {"notes": ["Both edges belong to the majority spin.", "HSE06 with spin–orbit coupling isn't set up here for magnets. The change that the coupling makes in r²SCAN+rVV10 would leave a gap of 2.94 eV, but what it does to this partly filled shell there needn't hold in HSE06.", "The remaining notes are on the crystal's structure and ground state.", "The ground state's moments on plutonium are the spins alone, without the orbital moments that spin–orbit coupling brings. The real moments on plutonium, and their order, may be quite different, or they may vanish.", "The magnetic order is undecided, since the lowest states are too close to rank with confidence.", "The magnetic order is in doubt, since the runs that ranked the orders may have filled the orbitals differently."]}, "run_times": {"this_property": ["HSE06 single point with band energies, 2 runs (9 atoms, 36 k-points, bands at 2 k-points, spin-polarised): 3.2 to 3.4 min each on 32 vCPUs (Intel Xeon).", "PBEsol+U single point, 2 runs (9 atoms, 9 k-points, spin-polarised): 9 to 13 s each on 4 vCPUs (Intel Xeon).", "PBEsol+U search for the lowest filling of the orbitals (9 atoms, 9 k-points, spin-polarised, light settings): 78 s on 4 vCPUs (Intel Xeon).", "Together these used 3.6 vCPU-hours."]}}